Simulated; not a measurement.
{"subject": "A step of wet etching: the Si–O bond of Si(CH₃)(OH)₂–OSiH₃, attacked in water by water, with 2 further water molecules", "context": "The cluster is a free molecule that stands for one site of a low-k organosilicate, with no lattice to hold it. The etchant is met in rinses and every aqueous bath. Clusters and etchants are crossed systematically, so this needn't be a workable etch, and one step's rate isn't a film's etch rate.", "cluster_smiles": "C[Si:1](O)(O)[O:2][SiH3]", "etchant_smiles": "[OH2:3]", "numbered_atoms": "1 is the centre, 2 leaves it, and 3 or an atom like it attacks. Protons on N, O, S and halogens are free to move, so the names are of the starting forms.", "total_charge": 0, "method": {"search": "A learned potential (OrbMol-v2), with a correction for the solvent that we fitted to DFT, searched at random for the complexes, intermediates and saddles, with protons passing directly or by way of the other molecules. It kept only paths on which the named etchant breaks the named bond, though a water may bind the centre too, and which leave the cluster's other bonds whole. So an attack by another of the molecules, on another bond or on a capping group may be faster. Most of that search ran on a quicker network that we taught to copy the potential, which then refined the lowest. All structures are closed shells, so no path by way of radicals, or of the solid's own electrons and holes, was searched.", "structures_and_vibrations": "B3LYP-D4 in PySCF, in a C-PCM continuum of water with SMD's radii (but at least 2 Å for metals), then converged the lowest candidates, followed each saddle downhill to both its ends by relaxations in short steps, and gave the vibrations, by differences of its forces. Its basis is def2-SVP on H to F, and def2-TZVP on heavier atoms without the main groups' f functions, with diffuse functions on N, chalcogens and halogens. Every structure, vibration and energy here is from DFT or beyond. ", "energies": "Final energies are single points by PySCF, in the def2-TZVPD basis with density fitting, in SMD's continuum of water at 25 °C, with SMD18's radii for Br and I and at least 2 Å for each metal. Elements past Kr have def2's scalar-relativistic core potentials, and there is no other relativity, no spin–orbit coupling and no counterpoise correction. The second continuum is C-PCM, with 1.2 times the van der Waals radii (1.32 Å for H, and at least 2.4 Å for metals) and no surface tensions. The values in a vacuum are on the same structures. There most ions with two or more negative charges don't bind their last electrons, which only the basis holds in. CCSD(T) is a composite estimate of its basis limit in a vacuum, with ωB97M-V's solvation energy added: Hartree–Fock in quadruple zeta, MP2's correlation extrapolated from triple and quadruple zeta (both by PySCF), and Psi4's DLPNO-CCSD(T) less its local MP2 in triple zeta, with its normal cut-offs, but for a tight one on pairs and looser ones on triples. The bases are jun-cc-pV(n+d)Z for H, B to F and Al to Cl, cc-pwCVnZ for the d block, and aug-cc-pwCVnZ less its highest diffuse shell for the heavier p block, with core potentials from Cu on. The d block's outer cores and the heavier p block's d shells are correlated, and other cores are frozen. On 14 small reactions of ours, the local approximation was 0.014 eV (0.6% of their mean size) from canonical CCSD(T) on average, and at most 0.04 eV (3%), and bound every complex a little too weakly.", "charges_and_bond_orders": "Charges, Wiberg's bond orders (both in intrinsic atomic orbitals) and frontier levels are ωB97M-V's in SMD. Atoms are numbered by their lines in that point's own structure, and angles are in degrees.", "free_energies": "A free energy adds to each method's energy the zero-point and thermal terms of a rigid rotor and harmonic oscillator, with Grimme's free-rotor entropy for soft modes, at 1 mol/L. Each state is the lowest arrangement that was found for it, with no symmetry number or entropy of conformers, so values are for one bond. Changes of conformer and of hydrogen bonds, the moves of protons away from an intermediate's centre or within the reactants' and products' complexes, and a metal's uptake of water are all taken to be fast.", "barriers_and_rates": "The barrier is the largest rise in free energy along the path, from the separate reactants, their complex, or any intermediate that is reached before that rise's top. B3LYP-D4, with estimated thermal terms, judges which minima off the path are so reached. But where such a minimum seemed deep enough to raise the barrier, and its way in lay within about 30 kJ/mol of that top, ωB97M-V at 25 °C settles it for all methods. Every method's barrier is along the path that is lowest by ωB97M-V, which needn't be its own lowest. Rates are Eyring's, with no tunnelling or recrossing. The continuum is that of pure water at 25 °C at every temperature, which is a rough stand-in for a hot or concentrated bath, and its own entropy is counted in the energy. Bringing molecules together costs a gas's entropy here, so a barrier from the separate reactants probably grows too fast with temperature, by roughly 15 kJ/mol in 100 K, and these rates give no reliable activation energy."}, "known_errors": "These calculations missed their check against measurements, in every method. On 31 measured rates of molecules in water, ωB97M-V's barriers are 13 kJ/mol (17%) off on average, which is over a hundredfold in rate. It orders 49 of 53 clearly different pairs of molecules' rates rightly, but its differences are about as far off as the measured ones are large. Against 19 etch rates of Si, Ge and their compounds, each taken as one site's barrier, it's 27 kJ/mol (30%) off, and orders only 16 of 21 clear pairs rightly, so it doesn't predict selectivities. Its 22 activation energies are 30 kJ/mol (51%) too low on average. No molecule tested an oxidation, fluoride's attack on Si, or any bond of Si or Ge but Si–O, and nothing tested HfO₂, ZrO₂, a low-k film or any III–V compound but AlN. For Si–O bonds, ωB97M-V's barriers are 13 kJ/mol (19%) too high on average for four methylsiloxanes with H₃O⁺ and OH⁻, but 30 (30%) too low against six etch rates of silica. In our own tests, three new searches in place of the one, with an earlier and less thorough way of following them up, moved 102 barriers by 4 kJ/mol (6%) on average, 13 of them by over 10, and by at most 26. Converging and vibrating the structures again in a triple-zeta basis on every atom moved 21 smaller cases' barriers by 1.2 kJ/mol (1.4%) on average, and by at most 4. The forces leave out the grid's response. Adding it, on a finer grid, moved 34 structures' free energies by 0.3 kJ/mol on average (0.4% of a typical barrier), and by at most 3.", "separate_reactants": {"about": "The zero of every level is the cluster alone at 1 mol/L, and the etchant together with its waters at 18.4 mol/L, which is pure water's 55.3 shared among such clusters, each in the continuum.", "cluster": {"centre": "Si2", "centre's_charge": 1.86, "centre's_neighbours": [{"atoms": "Si2–O5", "group": "O(Si), which leaves", "length_ang": 1.635, "bond_order": 0.72, "charge": -1.02, "hydrogen_bonds_accepted": 0}, {"atoms": "Si2–C1", "group": "CH₃", "length_ang": 1.839, "bond_order": 0.8, "charge": -0.94, "angle_from_the_leaving_atom": 112}, {"atoms": "Si2–O3", "group": "OH", "length_ang": 1.648, "bond_order": 0.75, "charge": -0.91, "hydrogen_bonds_accepted": 0, "angle_from_the_leaving_atom": 110}, {"atoms": "Si2–O4", "group": "OH", "length_ang": 1.653, "bond_order": 0.74, "charge": -0.92, "hydrogen_bonds_accepted": 0, "angle_from_the_leaving_atom": 104}], "highest_filled_eV": -10.98, "lowest_empty_eV": 0.73}, "etchant_with_its_waters": {"molecules": "3 H₂O", "highest_filled_eV": -11.383}}, "mechanism": "associative: the centre takes a new group, and the bond breaks afterwards", "lowest_path_found": [{"point": "the reactants' complex", "molecules": "Si₂CH₈O₃ + 3 H₂O", "free_energy_at_25_C_kJ_per_mol": {"ωB97M-V": 15.6, "PBE0-D3(BJ)": 11.0, "r²SCAN-D4": 9.1, "LC-ωPBE-D3(BJ)": 18.2, "CCSD(T)": 18.8, "ωB97M-V in C-PCM": 14.1}, "energy_without_thermal_terms_by_ωB97M-V_kJ_per_mol": -42.1, "centre": "Si2", "centre's_charge": 1.82, "centre's_neighbours": [{"atoms": "Si2–O5", "group": "O(Si), which leaves", "length_ang": 1.669, "bond_order": 0.66, "charge": -1.01, "hydrogen_bonds_accepted": 1}, {"atoms": "Si2–C1", "group": "CH₃", "length_ang": 1.839, "bond_order": 0.82, "charge": -0.93, "angle_from_the_leaving_atom": 111}, {"atoms": "Si2–O3", "group": "OH", "length_ang": 1.639, "bond_order": 0.78, "charge": -0.93, "hydrogen_bonds_accepted": 0, "angle_from_the_leaving_atom": 107}, {"atoms": "Si2–O4", "group": "OH", "length_ang": 1.641, "bond_order": 0.78, "charge": -0.94, "hydrogen_bonds_accepted": 0, "angle_from_the_leaving_atom": 108}]}, {"point": "saddle 1", "what": "Between the two ends of its descents, Si2–O9 forms, H20 moves from O8 to O7 and H22 moves from O9 to O8.", "unstable_mode_per_cm": "351i", "that_mode_mostly_changes": ["O8–H20", "O7–H20"], "free_energy_at_25_C_kJ_per_mol": {"ωB97M-V": 111.7, "PBE0-D3(BJ)": 102.3, "r²SCAN-D4": 92.9, "LC-ωPBE-D3(BJ)": 109.8, "CCSD(T)": 123.1, "ωB97M-V in C-PCM": 116.9}, "energy_without_thermal_terms_by_ωB97M-V_kJ_per_mol": 51.5, "centre": "Si2", "centre's_charge": 1.78, "centre's_neighbours": [{"atoms": "Si2–O5", "group": "O(Si), which leaves", "length_ang": 1.803, "bond_order": 0.52, "charge": -1.04, "hydrogen_bonds_accepted": 0}, {"atoms": "Si2–C1", "group": "CH₃", "length_ang": 1.881, "bond_order": 0.75, "charge": -0.93, "angle_from_the_leaving_atom": 94}, {"atoms": "Si2–O3", "group": "OH", "length_ang": 1.73, "bond_order": 0.61, "charge": -0.85, "hydrogen_bonds_accepted": 1, "angle_from_the_leaving_atom": 88}, {"atoms": "Si2–O4", "group": "OH", "length_ang": 1.695, "bond_order": 0.7, "charge": -0.92, "hydrogen_bonds_accepted": 0, "angle_from_the_leaving_atom": 89}, {"atoms": "Si2–O9", "group": "OH", "length_ang": 1.804, "bond_order": 0.51, "charge": -0.88, "hydrogen_bonds_accepted": 1, "angle_from_the_leaving_atom": 174}], "other_changing_bonds": [{"atoms": "O7–H20", "length_ang": 1.138, "bond_order": 0.49}, {"atoms": "O8–H20", "length_ang": 1.297, "bond_order": 0.34}, {"atoms": "O8–H22", "length_ang": 1.036, "bond_order": 0.64}, {"atoms": "O9–H22", "length_ang": 1.514, "bond_order": 0.2}]}, {"point": "intermediate 1", "what": "an adduct", "molecules": "Si₂CH₉O₄⁻ + H₃O⁺ + H₂O", "free_energy_at_25_C_kJ_per_mol": {"ωB97M-V": 111.1, "PBE0-D3(BJ)": 103.2, "r²SCAN-D4": 94.5, "LC-ωPBE-D3(BJ)": 110.1, "CCSD(T)": 121.5, "ωB97M-V in C-PCM": 116.3}, "energy_without_thermal_terms_by_ωB97M-V_kJ_per_mol": 49.9, "centre": "Si2", "centre's_charge": 1.78, "centre's_neighbours": [{"atoms": "Si2–O5", "group": "O(Si), which leaves", "length_ang": 1.802, "bond_order": 0.52, "charge": -1.04, "hydrogen_bonds_accepted": 0}, {"atoms": "Si2–C1", "group": "CH₃", "length_ang": 1.88, "bond_order": 0.75, "charge": -0.93, "angle_from_the_leaving_atom": 94}, {"atoms": "Si2–O3", "group": "OH", "length_ang": 1.789, "bond_order": 0.53, "charge": -0.89, "hydrogen_bonds_accepted": 1, "angle_from_the_leaving_atom": 174}, {"atoms": "Si2–O4", "group": "OH", "length_ang": 1.743, "bond_order": 0.59, "charge": -0.82, "hydrogen_bonds_accepted": 1, "angle_from_the_leaving_atom": 87}, {"atoms": "Si2–O9", "group": "OH", "length_ang": 1.694, "bond_order": 0.7, "charge": -0.92, "hydrogen_bonds_accepted": 0, "angle_from_the_leaving_atom": 89}]}, {"point": "saddle 2", "what": "Between the two ends of its descents, H19 moves from O8 to O3.", "unstable_mode_per_cm": "200i", "that_mode_mostly_changes": ["O3–H19", "O8–H19"], "free_energy_at_25_C_kJ_per_mol": {"ωB97M-V": 110.1, "PBE0-D3(BJ)": 102.4, "r²SCAN-D4": 93.7, "LC-ωPBE-D3(BJ)": 109.2, "CCSD(T)": 120.2, "ωB97M-V in C-PCM": 114.0}, "energy_without_thermal_terms_by_ωB97M-V_kJ_per_mol": 50.4, "note": "By ωB97M-V, with the thermal terms, it lies under a neighbouring minimum, and so is no barrier from that side.", "centre": "Si2", "centre's_charge": 1.78, "centre's_neighbours": [{"atoms": "Si2–O5", "group": "O(Si), which leaves", "length_ang": 1.798, "bond_order": 0.52, "charge": -1.04, "hydrogen_bonds_accepted": 0}, {"atoms": "Si2–C1", "group": "CH₃", "length_ang": 1.879, "bond_order": 0.76, "charge": -0.93, "angle_from_the_leaving_atom": 94}, {"atoms": "Si2–O3", "group": "OH", "length_ang": 1.753, "bond_order": 0.57, "charge": -0.79, "hydrogen_bonds_accepted": 1, "angle_from_the_leaving_atom": 86}, {"atoms": "Si2–O4", "group": "OH", "length_ang": 1.693, "bond_order": 0.71, "charge": -0.92, "hydrogen_bonds_accepted": 0, "angle_from_the_leaving_atom": 90}, {"atoms": "Si2–O9", "group": "OH", "length_ang": 1.782, "bond_order": 0.54, "charge": -0.9, "hydrogen_bonds_accepted": 1, "angle_from_the_leaving_atom": 173}], "other_changing_bonds": [{"atoms": "O3–H19", "length_ang": 1.294, "bond_order": 0.34}, {"atoms": "O8–H19", "length_ang": 1.135, "bond_order": 0.49}]}, {"point": "intermediate 2", "what": "an adduct", "molecules": "Si₂CH₁₀O₄ + 2 H₂O", "free_energy_at_25_C_kJ_per_mol": {"ωB97M-V": 56.6, "PBE0-D3(BJ)": 60.1, "r²SCAN-D4": 55.3, "LC-ωPBE-D3(BJ)": 60.8, "CCSD(T)": 61.4, "ωB97M-V in C-PCM": 58.0}, "energy_without_thermal_terms_by_ωB97M-V_kJ_per_mol": 10.7, "centre": "Si2", "centre's_charge": 1.79, "centre's_neighbours": [{"atoms": "Si2–O5", "group": "O(Si), which leaves", "length_ang": 1.72, "bond_order": 0.6, "charge": -1.03, "hydrogen_bonds_accepted": 0}, {"atoms": "Si2–C1", "group": "CH₃", "length_ang": 1.865, "bond_order": 0.78, "charge": -0.93, "angle_from_the_leaving_atom": 99}, {"atoms": "Si2–O3", "group": "OH", "length_ang": 1.676, "bond_order": 0.71, "charge": -0.92, "hydrogen_bonds_accepted": 0, "angle_from_the_leaving_atom": 96}, {"atoms": "Si2–O4", "group": "OH", "length_ang": 1.674, "bond_order": 0.71, "charge": -0.92, "hydrogen_bonds_accepted": 0, "angle_from_the_leaving_atom": 96}, {"atoms": "Si2–O9", "group": "OH₂", "length_ang": 2.136, "bond_order": 0.27, "charge": -0.74, "hydrogen_bonds_accepted": 0, "angle_from_the_leaving_atom": 174}], "imaginary_modes_counted_as_real_per_cm": ["51i", "8i"]}, {"point": "saddle 3", "what": "Between the two ends of its descents, Si2–O5 breaks, H19 moves from O7 to O9, H21 moves from O8 to O5 and H23 moves from O9 to O8.", "unstable_mode_per_cm": "594i", "that_mode_mostly_changes": ["O8–H23", "O9–H23"], "free_energy_at_25_C_kJ_per_mol": {"ωB97M-V": 116.5, "PBE0-D3(BJ)": 109.5, "r²SCAN-D4": 99.4, "LC-ωPBE-D3(BJ)": 115.9, "CCSD(T)": 128.1, "ωB97M-V in C-PCM": 124.6}, "energy_without_thermal_terms_by_ωB97M-V_kJ_per_mol": 54.5, "centre": "Si2", "centre's_charge": 1.78, "centre's_neighbours": [{"atoms": "Si2–O5", "group": "O(Si), which leaves", "length_ang": 1.842, "bond_order": 0.46, "charge": -0.99, "hydrogen_bonds_accepted": 1}, {"atoms": "Si2–C1", "group": "CH₃", "length_ang": 1.882, "bond_order": 0.75, "charge": -0.92, "angle_from_the_leaving_atom": 90}, {"atoms": "Si2–O3", "group": "OH", "length_ang": 1.694, "bond_order": 0.69, "charge": -0.9, "hydrogen_bonds_accepted": 0, "angle_from_the_leaving_atom": 86}, {"atoms": "Si2–O4", "group": "OH", "length_ang": 1.783, "bond_order": 0.57, "charge": -0.97, "hydrogen_bonds_accepted": 0, "angle_from_the_leaving_atom": 173}, {"atoms": "Si2–O7", "group": "OH", "length_ang": 1.727, "bond_order": 0.62, "charge": -0.85, "hydrogen_bonds_accepted": 1, "angle_from_the_leaving_atom": 87}], "other_changing_bonds": [{"atoms": "O5–H21", "length_ang": 1.532, "bond_order": 0.18}, {"atoms": "O7–H19", "length_ang": 1.53, "bond_order": 0.18}, {"atoms": "O8–H21", "length_ang": 1.03, "bond_order": 0.66}, {"atoms": "O8–H23", "length_ang": 1.234, "bond_order": 0.4}, {"atoms": "O9–H19", "length_ang": 1.03, "bond_order": 0.65}, {"atoms": "O9–H23", "length_ang": 1.185, "bond_order": 0.44}]}, {"point": "the products' complex", "molecules": "SiCH₆O₃ + SiH₄O + 2 H₂O", "free_energy_at_25_C_kJ_per_mol": {"ωB97M-V": 28.6, "PBE0-D3(BJ)": 22.1, "r²SCAN-D4": 19.5, "LC-ωPBE-D3(BJ)": 31.4, "CCSD(T)": 32.6, "ωB97M-V in C-PCM": 28.5}, "energy_without_thermal_terms_by_ωB97M-V_kJ_per_mol": -28.7, "centre": "Si2", "centre's_charge": 1.84, "centre's_neighbours": [{"atoms": "Si2–O5", "group": "OH(Si), which leaves", "length_ang": 3.73, "bond_order": 0, "charge": -0.88, "hydrogen_bonds_accepted": 2}, {"atoms": "Si2–C1", "group": "CH₃", "length_ang": 1.84, "bond_order": 0.81, "charge": -0.94}, {"atoms": "Si2–O3", "group": "OH", "length_ang": 1.673, "bond_order": 0.68, "charge": -0.89, "hydrogen_bonds_accepted": 1}, {"atoms": "Si2–O4", "group": "OH", "length_ang": 1.642, "bond_order": 0.78, "charge": -0.94, "hydrogen_bonds_accepted": 0}, {"atoms": "Si2–O8", "group": "OH", "length_ang": 1.641, "bond_order": 0.77, "charge": -0.93, "hydrogen_bonds_accepted": 0}]}], "barrier": {"at_25_C_kJ_per_mol": {"ωB97M-V": 116.5, "PBE0-D3(BJ)": 109.5, "r²SCAN-D4": 99.4, "LC-ωPBE-D3(BJ)": 115.9, "CCSD(T)": 128.1, "ωB97M-V in C-PCM": 124.6}, "range_over_the_methods_kJ_per_mol": 28.7, "that_range_as_percent_of_ωB97M-V's_barrier": 25, "by_ωB97M-V_it_runs": "from the separate reactants to saddle 3", "its_parts_by_ωB97M-V_kJ_per_mol": {"energy_in_a_vacuum": 53.6, "the_continuum": 0.9, "zero_point_energy": 8.3, "thermal_enthalpy": -9.8, "minus_T_times_entropy": 63.6}, "the_same_rise_by_the_structures'_B3LYP-D4_kJ_per_mol": 123.4}, "rates": [{"celsius": 25, "barrier_by_ωB97M-V_kJ_per_mol": 116.5, "log10_of_the_rate_per_second_in_pure_water": {"ωB97M-V": -7.6, "PBE0-D3(BJ)": -6.4, "r²SCAN-D4": -4.6, "LC-ωPBE-D3(BJ)": -7.5, "CCSD(T)": -9.6, "ωB97M-V in C-PCM": -9.0}}, {"celsius": 80, "barrier_by_ωB97M-V_kJ_per_mol": 127.9, "log10_of_the_rate_per_second_in_pure_water": {"ωB97M-V": -6.0, "PBE0-D3(BJ)": -5.0, "r²SCAN-D4": -3.5, "LC-ωPBE-D3(BJ)": -6.0, "CCSD(T)": -7.7, "ωB97M-V in C-PCM": -7.2}}, {"celsius": 160, "barrier_by_ωB97M-V_kJ_per_mol": 144.4, "log10_of_the_rate_per_second_in_pure_water": {"ωB97M-V": -4.5, "PBE0-D3(BJ)": -3.6, "r²SCAN-D4": -2.4, "LC-ωPBE-D3(BJ)": -4.4, "CCSD(T)": -5.8, "ωB97M-V in C-PCM": -5.4}}], "net_reaction": {"about": "That bond's reaction with the neutral reagent, between separate molecules in the continuum with no explicit water, each at 1 mol/L but for water, which is pure. Against eight measured equilibria, ωB97M-V's net reactions are 28 kJ/mol (109%) too favourable for the four in which HF replaces a borate's OH, and 6 (47%) off on average for the rest.", "smiles": "C[Si](O)(O)O[SiH3] + O >> C[Si](O)(O)O + O[SiH3]", "free_energy_at_25_C_kJ_per_mol": {"ωB97M-V": 4.8, "PBE0-D3(BJ)": 5.0, "r²SCAN-D4": 4.0, "LC-ωPBE-D3(BJ)": 6.6, "CCSD(T)": 6.9, "ωB97M-V in C-PCM": 5.6}, "energy_without_thermal_terms_by_ωB97M-V_kJ_per_mol": 19.6}, "other_saddles_or_held_points": {"about": "These are the structures' own B3LYP-D4 energies, with no thermal terms, above the reactants' complex. None is on the paths above.", "list": [{"between": ["the reactants' complex", "the products' complex"], "is_a_saddle": true, "energy_kJ_per_mol": 117.5, "changing_bonds_ang": ["Si–O 1.88", "O–H 1.56", "O–H 1.56", "O–H 1.03", "O–H 1.21", "O–H 1.02", "O–H 1.21"]}, {"between": ["the products' complex", "intermediate 1"], "is_a_saddle": true, "energy_kJ_per_mol": 120.2, "changing_bonds_ang": ["Si–O 1.94", "O–H 1.62", "O–H 1.12", "O–H 1.32"]}]}, "starts_in_the_search": 9945, "series": ["Si–OSiH₃, with OH or CH₃ on the centre, in which what changes is the number of CH₃ groups on the centre", "Si(OH)₂R–OSiH₃, in which what changes is the group R on the centre", "Si(CH₃)(OH)₂–OSiH₃ with each etchant"], "structures_ang": {"the separate cluster": ["C -0.397 -0.706 -1.971", "Si 0.187 -0.639 -0.228", "O 1.637 -1.423 -0.179", "O -0.876 -1.294 0.856", "O 0.368 0.902 0.288", "Si 0.000 2.008 1.450", "H -0.552 -1.749 -2.290", "H -1.351 -0.166 -2.078", "H 0.341 -0.245 -2.646", "H 2.095 -1.509 0.671", "H -1.137 -2.221 0.750", "H 0.542 1.575 2.761", "H 0.614 3.298 1.059", "H -1.471 2.168 1.558"], "the reactants' complex": ["C 1.711 1.381 2.109", "Si 0.427 0.567 1.073", "O -0.658 1.684 0.561", "O -0.285 -0.638 1.931", "O 1.111 -0.110 -0.290", "Si 2.245 -1.272 -0.628", "O -2.437 -1.680 0.648", "O -0.464 0.240 -2.662", "O -2.591 0.520 -1.004", "H 2.467 0.650 2.437", "H 1.260 1.834 3.006", "H 2.223 2.173 1.541", "H -1.435 1.374 0.036", "H 0.142 0.221 -1.893", "H 3.486 -1.004 0.137", "H 2.519 -1.211 -2.081", "H 1.724 -2.612 -0.269", "H -1.061 -1.093 1.509", "H -2.225 -2.468 0.124", "H -1.955 0.439 -1.760", "H -0.215 1.035 -3.158", "H -2.596 -0.966 -0.013", "H -3.391 0.938 -1.355"], "saddle 1": ["C 1.451 0.491 0.377", "Si 0.011 -0.684 0.662", "O -1.422 -0.473 -0.285", "O 0.056 -1.967 1.769", "O -0.747 0.354 1.926", "Si -0.565 1.774 2.680", "O -1.298 -0.009 -2.778", "O 0.885 -1.036 -2.997", "O 0.621 -1.825 -0.596", "H 2.153 0.151 -0.398", "H 2.020 0.628 1.312", "H 1.077 1.487 0.085", "H -2.053 0.104 0.171", "H -0.294 -1.691 2.629", "H -0.612 2.931 1.740", "H 0.725 1.867 3.422", "H -1.663 1.956 3.669", "H -1.290 0.952 -2.927", "H -1.408 -0.162 -1.756", "H -0.258 -0.423 -2.983", "H 1.609 -0.393 -3.064", "H 0.878 -1.378 -2.019", "H 0.122 -2.654 -0.638"], "intermediate 1": ["C 0.532 -0.917 1.295", "Si -0.871 -0.202 0.267", "O -0.777 -1.541 -0.916", "O -0.467 0.902 -1.021", "O -1.074 1.242 1.326", "Si -0.376 2.006 2.570", "O 1.309 0.471 -2.672", "O 1.400 -1.994 -2.260", "O -2.504 -0.579 0.509", "H 0.927 -1.865 0.903", "H 0.193 -1.090 2.330", "H 1.367 -0.198 1.351", "H -1.485 -1.525 -1.577", "H -0.452 1.821 -0.710", "H 1.038 2.388 2.284", "H -0.362 1.182 3.813", "H -1.126 3.256 2.870", "H 1.454 -0.568 -2.578", "H 0.508 0.692 -1.974", "H 0.993 0.651 -3.575", "H 0.570 -1.922 -1.680", "H 2.121 -2.260 -1.669", "H -2.916 0.052 1.117"], "saddle 2": ["C 0.405 -0.079 1.647", "Si 0.454 -0.786 -0.094", "O -0.496 -0.006 -1.344", "O 1.372 -2.138 -0.536", "O -0.970 -1.854 0.163", "Si -2.067 -2.249 1.287", "O 1.577 2.863 -0.411", "O -0.380 2.343 -1.948", "O 1.819 0.260 -0.560", "H -0.566 0.412 1.830", "H 1.199 0.654 1.846", "H 0.494 -0.890 2.389", "H -1.397 -0.362 -1.395", "H 0.854 -2.952 -0.457", "H -2.994 -3.274 0.734", "H -2.891 -1.082 1.714", "H -1.445 -2.821 2.515", "H 2.342 3.289 -0.826", "H -0.455 1.243 -1.677", "H -1.198 2.789 -1.666", "H 0.389 2.704 -1.362", "H 1.776 1.872 -0.408", "H 2.176 0.066 -1.439"], "intermediate 2": ["C 0.051 -1.503 0.901", "Si 0.244 -0.201 -0.420", "O 0.622 1.363 0.050", "O -0.533 -0.388 -1.891", "O 1.815 -0.609 -0.987", "Si 3.021 -1.685 -0.797", "O -1.758 1.245 2.719", "O -2.494 2.593 -1.404", "O -1.724 0.441 0.106", "H 0.895 -1.433 1.608", "H 0.103 -2.502 0.435", "H -0.883 -1.446 1.475", "H 1.564 1.557 -0.074", "H 0.080 -0.665 -2.587", "H 4.111 -1.360 -1.751", "H 2.562 -3.075 -1.063", "H 3.577 -1.645 0.583", "H -0.839 1.302 3.024", "H -2.163 0.579 3.298", "H -1.729 3.173 -1.549", "H -2.749 2.304 -2.294", "H -2.008 1.220 -0.434", "H -1.765 0.735 1.050"], "saddle 3": ["C -1.143 -1.556 -0.823", "Si -0.552 0.212 -1.083", "O -1.590 1.550 -1.121", "O -0.591 0.179 -2.865", "O -0.488 0.467 0.741", "Si -1.024 1.746 1.615", "O 1.153 0.486 -1.088", "O 0.981 -1.150 2.058", "O 2.780 -0.597 0.556", "H -2.161 -1.538 -0.399", "H -0.507 -2.081 -0.093", "H -1.174 -2.152 -1.747", "H -1.858 1.783 -2.021", "H -0.323 -0.670 -3.243", "H -0.571 1.527 3.017", "H -0.459 3.045 1.165", "H -2.505 1.857 1.645", "H 1.501 0.497 -1.992", "H 2.191 -0.115 -0.137", "H 0.699 -2.072 1.940", "H 0.297 -0.559 1.563", "H 3.369 0.068 0.950", "H 1.973 -0.929 1.358"], "the products' complex": ["C -2.830 0.052 2.291", "Si -1.618 0.155 0.910", "O -1.793 -1.110 -0.171", "O -1.827 1.577 0.117", "O 1.821 0.014 -0.527", "Si 3.472 0.028 -0.336", "O 0.282 2.126 -1.509", "O -0.092 -0.013 1.492", "O 0.407 -1.899 -1.628", "H -2.676 0.873 3.009", "H -3.860 0.121 1.907", "H -2.727 -0.904 2.829", "H -2.591 -1.126 -0.722", "H -1.119 1.834 -0.530", "H 3.791 1.265 0.410", "H 4.153 0.038 -1.654", "H 3.919 -1.161 0.431", "H 0.653 0.027 0.849", "H 0.898 1.409 -1.235", "H 0.671 -2.796 -1.370", "H 1.377 -0.763 -0.991", "H 0.114 1.966 -2.450", "H -0.422 -1.715 -1.124"]}, "run_times": ["search by a learned potential (OrbMol-v2) plus a model of solvation, 4 runs (9 to 23 atoms): 84 to 1,257 s each on 16 vCPUs (AMD EPYC, Intel Xeon).", "convergence of saddles, with the descents to their ends, by B3LYP-D4 in C-PCM water, in PySCF, 6 runs (23 atoms): 171 to 1,130 s each on 8 vCPUs (AMD EPYC, Intel Xeon).", "relaxation of the lowest candidates by B3LYP-D4 in C-PCM water, in PySCF, 4 runs (23 atoms): 215 to 384 s each on 8 vCPUs (AMD EPYC, Intel Xeon).", "vibrations by B3LYP-D4 in C-PCM water, in PySCF, 7 runs (23 atoms): 466 to 676 s each on 16 vCPUs (AMD EPYC, Intel Xeon).", "def2-TZVPD single points in PySCF, in four functionals in SMD water, and in ωB97M-V also in C-PCM and a vacuum, 14 runs (3 to 23 atoms): 18 to 1,064 s each on 4 vCPUs (AMD EPYC, Intel Xeon).", "relaxation of the lowest candidates by B3LYP-D4 in C-PCM water, in PySCF, 5 runs (3 to 14 atoms): 17 to 193 s each on 4 vCPUs (AMD EPYC).", "vibrations by B3LYP-D4 in C-PCM water, in PySCF, 5 runs (3 to 14 atoms): 7 to 393 s each on 4 vCPUs (AMD EPYC, Intel Xeon).", "search by a learned potential (OrbMol-v2) plus a model of solvation, 2 runs (3 to 6 atoms): 10 to 18 s each on 4 vCPUs (AMD EPYC)."]}